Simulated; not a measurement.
{"formula": "GaAlO3", "space_group": "R32", "property": "point defect", "of": {"defect": "interstitial Al"}, "method": {"name": "HSE06 supercell at one k-point, with the atoms relaxed from where r²SCAN left them after a search in PBEsol, and corrected for its size, with r²SCAN's changes of energy in a larger supercell of 190 atoms", "program": "VASP 6.6.1, with our DFT code for the band gap and the permittivities, and pydefect 0.10.1 for the correction", "known_error": "This sort of defect wasn't checked systematically, but donors' levels deeper than 0.1 eV were 0.3 eV from measured ones on average, and anion vacancies' 0.5 eV; those tests had no larger supercell and no relaxation in the hybrid."}, "notes": ["Charges from +3 to +1 were calculated, in a supercell of 80 atoms whose images lie 9.8 Å apart. There, at one mean-value k-point, away from Γ, VASP relaxed twelve defect structures with PBEsol, and then, with r²SCAN, the best at each charge that the defect held. A relaxation stops, often at its first step in the second functional, once it is predicted to gain under 4 meV more in the first or 8 meV in the second, and that gain is counted. One that runs out of steps may have up to 50 meV left. The size correction (after Kumagai and Oba) uses a static permittivity of 10.7 to 14.9 by axis.", "Only its likeliest places were calculated, so a lower one may have been missed. Only the nearest neighbours are listed, so longer bonds may be left out.", "The remaining notes are on the crystal's structure and ground state.", "The gap in r²SCAN is typically 20 to 30% too narrow, by our tests."], "caution": "Some of these results are doubtful; see the notes after them.", "values": {"host_band_gap_eV": 6.03, "stable_charges": null, "transition_levels": [{"charges": "+3/+1", "above_valence_band_eV": null, "below_conduction_band_eV": null}, {"charges": "+1/0", "above_valence_band_eV": null, "below_conduction_band_eV": null}]}, "structure": {"cell": {"a": 4.876, "c": 13.212}, "sites": [["Ga", "6c", 0, 0, 0.1043], ["Al", "6c", 0, 0, 0.3971], ["O", "9d", 0.3165, 0, 0], ["O", "9e", 0.7055, 0, 0.5]], "relaxed_in": "r²SCAN", "starting_structure": "an ordered model of a disordered alloy, made by putting other elements into a structure from the Materials Project or the Crystallography Open Database and relaxing it with the learned potential PET-OMat"}, "ground_state": {"method": "r²SCAN", "program": "our DFT code", "energy_above_hull_meV_per_atom": 20, "magnetic_order": "none"}, "notes_on_the_results": {"notes": ["VASP then relaxed the perfect cell and three of the defect's structures in HSE06, on the same lattice. The perfect cell's atoms hardly moved. The valence-band top is the perfect cell's highest level, moved by r²SCAN's step from its k-point to the true top. The gap of 6.03 eV is HSE06's by our DFT code on r²SCAN's structure, plus the 0.01 eV by which relaxing widened it at the cell's k-point.", "With r²SCAN, VASP also relaxed the states that are stable or nearly so in a larger supercell, of 190 atoms whose images lie 13.0 Å apart, and corrected them likewise. That changed their energies by +0.04 eV at +3, −0.04 eV at +2 and −0.16 eV at +1. HSE06 wasn't run in that cell, and its energies at those charges are given the same changes.", "As the Fermi level rises through the gap, the defect's charge seems to go from +3 to +1, then 0. (+3/+1) isn't settled: at a charge of +2, the study in r²SCAN, with self-interaction taken out, traps its electron, and the hybrid binds it less than that study does, and by under 0.6 eV if at all, starting from a structure from that study. Whatever that state's energy, the charges +3 and +1 cross 5.22 eV above the valence-band top and 0.81 eV below the conduction-band bottom. The charge of +1 may not be stable at all, since the state at a charge of +2 may lie lower. (+1/0) is shallow: no supercell had that charge, and a hydrogen-like model with a calculated band mass of 0.34 free-electron masses binds it by roughly 0.032 eV. No negative state was found to be stable in the gap.", "Counting from the valence-band top, the study from r²SCAN's energies, in HSE06's gap of 6.02 eV on r²SCAN's structure, has (+3/+2) at 4.73 eV; (+2/+1) unsettled at 5.84 eV; (+1/0) shallow, about 0.032 eV from the conduction-band bottom by a hydrogen-like model. That study's energy at a charge of +2 isn't plain r²SCAN's, whose self-interaction tends to spread a carrier. The trapped electron's energy is taken from its orbital, as calculated in the same structure without that carrier. Not all of that study's levels are settled.", "At a charge of +3, it has 6 O at 1.88 Å. At a charge of +1, it has 6 O at 2.01 Å and 1 Ga at 2.21 Å.", "The defect's own relaxation in HSE06 gained 0.01 eV at +3 and 0.02 eV at +1. With self-interaction taken out, the study in r²SCAN traps an electron 1.29 eV from the conduction-band bottom, at a charge of +2. Methods can differ by half an eV or more on such a carrier, even on one structure.", "No run was made at a charge of 0, so a deeper state there isn't ruled out. No run was made at a negative charge, since the search stops where PBEsol shows no level of the defect's own for more electrons, so such a state isn't ruled out.", "These further numbers aren't settled. A state at a charge of +2 isn't counted, since a carrier is bound less than in r²SCAN with its self-interaction taken out. If it is counted, then by HSE06's own states, at +3, +2 and +1, the metastable (+3/+2) lies 0.58 eV below the conduction-band bottom.", "HSE06 often makes so wide a gap too narrow, by a few tenths of an eV or, in the widest, by over 2 eV, so levels may lie further from one edge or both than is given, and one just inside the true gap may be missed."]}, "run_times": {"this_property": ["Our DFT code, r²SCAN single point (10 atoms, 100 k-points): 5 s on 4 vCPUs (AMD EPYC).", "Our DFT code, HSE06 single point with band energies (10 atoms, 4×4×4 k-mesh, bands at 3 k-points): 18 s on 16 vCPUs (AMD EPYC).", "Our DFT code, r²SCAN single point with band energies (10 atoms, 6×6×6 k-mesh, bands at 4 k-points): 8 s on 4 vCPUs (AMD EPYC).", "Our DFT code, r²SCAN DFPT Γ-point phonons, permittivity and Born charges with their ground state (10 atoms, 100 k-points, further k-points of its own for the field's response): 11 s on 16 vCPUs (AMD EPYC).", "pydefect, finite-size charge corrections, 25 runs: 2 to 5 s each on 4 vCPUs (AMD EPYC), summing to 68 s.", "Its runs, timed or not, include those on the perfect crystal, and the semilocal search for the defect's structures."]}}